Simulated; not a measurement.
{"material": "amorphous Al₆₀Mg₃₃Si₇ oxide", "nominal_atomic_percent": {"Al": 25.32, "Mg": 13.92, "O": 57.81, "Si": 2.95}, "how_its_cells_were_made": "The learned potential PET-MAD-S 1.6 cooled 6 melts of about 101 atoms (starting temperature 3000 to 3600 K) at 65 to 79 K/ps, with its pressure corrected to DFT's, to 45% of their starting temperature, and then to 300 K in a few ps. VASP, in r²SCAN+rVV10 without spin, then relaxed each glass's atoms and volume at 0 K. Springs kept the hot anions from pairing. So fast a quench leaves more disorder than a real glass has, and the composition may really crystallise or unmix.", "cell": "Number 4 of 6. One cell's values scatter about the glass's.", "atoms_in_the_cell": {"Al": 26, "Mg": 14, "O": 59, "Si": 3}, "structure": {"method": "A learned potential's quench, last relaxed in r²SCAN+rVV10 by our DFT code.", "cubic_cell_side_angstrom": 10.371, "positions_angstrom": {"Al": [[7.37, 1.97, 5.12], [6.69, 3.2, 1.62], [5.02, 1.87, 6.94], [1.55, 3.01, 9.57], [6.51, 10.21, 3.15], [0.14, 4.5, 1.63], [9.25, 6.58, 9.96], [1.8, 7.59, 9.82], [3.17, 4.83, 0.7], [6.94, 7.91, 9.28], [4.09, 9.3, 3.99], [5.86, 6.0, 0.74], [9.47, 1.81, 0.51], [4.21, 6.57, 8.78], [8.38, 4.5, 6.79], [6.95, 4.7, 9.07], [2.2, 4.46, 3.7], [1.94, 7.49, 2.73], [2.49, 8.35, 7.03], [5.73, 0.37, 9.01], [5.37, 5.64, 3.29], [1.83, 2.93, 6.73], [0.4, 0.54, 8.07], [1.03, 9.63, 1.21], [0.78, 5.69, 7.61], [5.56, 9.0, 6.4]], "Mg": [[1.05, 0.13, 5.41], [3.11, 0.4, 8.33], [8.3, 4.74, 3.73], [7.26, 7.81, 4.4], [9.12, 9.67, 9.82], [7.99, 1.87, 8.24], [4.31, 8.92, 0.86], [4.77, 3.0, 3.72], [10.35, 6.71, 5.07], [3.81, 1.62, 0.9], [10.27, 2.83, 4.73], [9.4, 10.18, 3.2], [8.45, 7.36, 2.13], [3.24, 6.53, 5.15]], "O": [[2.79, 0.15, 4.27], [3.34, 2.15, 7.1], [4.99, 0.04, 7.36], [7.0, 4.59, 0.52], [1.85, 4.89, 1.9], [1.37, 4.05, 8.08], [9.89, 0.28, 1.27], [2.82, 6.02, 9.82], [3.93, 4.87, 4.13], [9.93, 3.89, 3.12], [7.61, 1.15, 3.64], [7.86, 2.15, 0.92], [0.59, 8.67, 2.69], [6.51, 4.14, 3.24], [2.23, 0.57, 1.69], [5.31, 5.29, 9.33], [7.79, 9.04, 2.92], [3.83, 8.47, 5.89], [7.07, 9.69, 9.12], [8.39, 8.02, 0.16], [4.92, 9.9, 2.42], [5.67, 2.29, 5.4], [9.61, 5.91, 1.15], [5.44, 7.58, 10.24], [8.29, 3.74, 8.35], [4.31, 0.19, 9.98], [9.68, 9.57, 5.15], [1.54, 3.84, 5.26], [7.96, 0.91, 6.45], [3.05, 3.24, 0.03], [0.56, 1.21, 3.76], [4.51, 5.36, 1.65], [3.13, 8.1, 8.63], [2.44, 8.09, 1.07], [6.69, 5.02, 6.94], [5.72, 9.57, 4.69], [8.73, 6.59, 4.04], [1.56, 6.94, 6.55], [5.24, 2.32, 1.93], [8.41, 3.41, 5.38], [0.49, 1.72, 6.57], [9.52, 9.59, 7.73], [0.75, 9.09, 9.91], [6.5, 6.68, 2.32], [5.76, 7.52, 7.61], [5.77, 6.56, 5.01], [6.03, 2.03, 8.42], [9.46, 1.19, 9.21], [0.4, 6.59, 9.08], [1.62, 1.37, 9.06], [7.42, 8.7, 6.24], [0.22, 3.21, 0.38], [1.74, 9.89, 7.16], [2.77, 2.66, 3.23], [4.07, 5.86, 6.99], [9.74, 5.53, 6.59], [3.52, 7.74, 3.45], [7.81, 6.31, 8.95], [1.53, 6.23, 3.95]], "Si": [[8.64, 9.76, 6.39], [5.62, 6.16, 6.59], [2.09, 1.19, 3.19]]}}, "density": {"method": "The volume that VASP's r²SCAN+rVV10 gave after the learned potential's quench.", "known_error": "It was 4% from the measured density (root mean square) in 45 oxide glasses and dense films.", "g_per_cm3": 3.08}, "thermal_conductivity": {"method": "Calculated by the harmonic theory of Allen and Feldman, in r²SCAN+rVV10 without spin, by our plane-wave PAW DFT code. That relaxed the cell's atoms again at its volume, to 0.003 eV/Å, and found its force constants by perturbation theory, at 500 eV and Γ. They were interpolated to 4×4×4 wavevectors, with the long-ranged forces of the Born charges. A mode's diffusivity sums its couplings to the others by the heat flux, and we gave that sum's delta function a Gaussian's standard deviation of 1.4 meV, which is four spacings of the lower half of the modes. The modes have Bose–Einstein statistics, and the structure is frozen at every temperature. Anharmonicity, the long free paths of sound waves, any electrons' heat and a film's interfaces are left out.", "known_error": "It usually reads low, and it failed its check on films. For about 55 bulk oxide glasses at room temperature, it gave a median 0.8 of the measured value, and 0.65 to 1.1 for eight in ten. About a quarter of those were measured as diffusivities, which we multiplied by our own heat capacities. For 19 oxide and nitride films the median was 0.8 too, but that range was 0.5 to 1.6, and it predicted the changes between one laboratory's films no better than assuming none. In–Zn and In–Ga–Zn oxides read 0.45 to 0.75, and no oxide of Hf or Zr could be checked. Other temperatures are nearly unchecked, and the cold values can be much lower still, as Si₃N₄'s was at 100 K.", "at_300_k_w_per_m_k": 1.45, "along_x_y_and_z_at_300_k_w_per_m_k": [1.56, 1.33, 1.46], "by_temperature_w_per_m_k": {"100 K": 0.573, "150 K": 0.902, "200 K": 1.15, "250 K": 1.32, "300 K": 1.45, "400 K": 1.6, "500 K": 1.69, "600 K": 1.75}}, "dielectric_response": {"method": "Perturbation theory in r²SCAN+rVV10 by our DFT code, on a shifted 2×2×2 mesh, with the ions' part from the harmonic modes at Γ. One soft mode can dominate that part in a cell.", "known_error": "These weren't themselves checked against measurements. In 356 oxide cells both constants were a median 2% above those of a method in VASP, whose static constant erred by about 25% against measured oxides. That one was 1.6 to 1.8 times too high for five of nine films with much La or Zr, and only 0.4 to 0.6 of the four highest measured constants, those of Nb₂O₅, SrTa₂O₆, LaLuO₃ and a bismuth borate.", "electronic_dielectric_constant": 2.78, "static_dielectric_constant": 8.39, "mean_born_charges_e": {"Al": 2.68, "Mg": 2.02, "O": -1.82, "Si": 3.04}}, "run_times": ["r²SCAN+rVV10 relaxation, perturbation theory with a field and Allen–Feldman sums in our DFT code (102 atoms): 337 s on 16 vCPUs (AMD EPYC)."]}